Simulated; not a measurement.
{"series": "HF splitting across the bonds of hydrogenated amorphous silicon carbide (SiC:H) with 42% H", "what_changes": "the bond", "about": "These values are gathered from the members' own records, and the series may have further members that aren't given here. A pair of members is compared in the methods that have both. The methods disagree on it if two put it in opposite orders, each by more than any stated margin, and it's otherwise too close to tell if one is within that margin. Signs are counted likewise. A percentage is null where the mean size is within the margin. Agreement between methods doesn't show that they're right.", "quantities": [{"quantity": "the lowest top over the free gas, in eV", "methods_and_checks": ["Plane-wave PAW DFT in VASP 6.6.1, at Γ, in periodic amorphous cells with no surface, which a learned potential quenched or annealed and DFT relaxed. The learned potential PET-MAD searched the bonds, and r²SCAN+rVV10 repeated a few. The other methods are single points at its structures. A molecule H–Y splits across a bond M–X, to give M–Y and X–H. It reacts, with no second one to help it, and energies have no zero-point term. A top is a path's highest saddle, and its barrier counts from the lowest minimum found before it, inside the film. A lowest value is among the few bonds that DFT repeated, and a typical one is a mean over about three near the potential's median. Energies over the free gas include the strain of making room in a cell of fixed volume, which a surface would spare, and which can outweigh the bonds' own energies in a dense film or for a large molecule. At a metal, Y usually ends among several cations, of which M is only one and needn't be the nearest, so a film's different bonds can give much the same products. In a silicate X may have no second Si, so that the reaction there cuts no bridge between two Si. These reactions missed our thin check against measurements: the lowest energies of reaction were about 1.1 eV (530%) too low, the measured ones lay between our lowest and typical ones, and one of three orders was wrong. In small molecules all four functionals put such tops about 0.2 eV (15%) under CCSD(T)'s, so their agreement doesn't bound the error. A typical value is also unsure by about 0.2 eV (11 to 27%), from the choice of bonds. In films with a metal, a harder search moved values by up to 0.4 eV (about half their size), and a large molecule's typical ones by far more."], "members": [{"member": "Si–C", "r²SCAN+rVV10": 0.51, "r²SCAN": 0.66, "rev-vdW-DF2": 0.54, "PBE0-D3(BJ)": 0.68}, {"member": "Si–CH₃", "r²SCAN+rVV10": 1.1, "r²SCAN": 1.26, "rev-vdW-DF2": 1.08, "PBE0-D3(BJ)": 1.26}, {"member": "Si–H", "r²SCAN+rVV10": 0.76, "r²SCAN": 0.91, "rev-vdW-DF2": 0.77, "PBE0-D3(BJ)": 0.95}, {"member": "Si–Si", "r²SCAN+rVV10": 0.67, "r²SCAN": 0.82, "rev-vdW-DF2": 0.7, "PBE0-D3(BJ)": 0.89}], "agreement": {"margin": 0.1, "all methods": {"on_each_member's_sign": {"agree": 4, "disagree": 0}, "on_each_pair's_order": {"agree": 5, "disagree": 0, "too_close_to_tell": 1}}, "r²SCAN against r²SCAN+rVV10": {"on_each_member's_sign": {"agree": 4, "disagree": 0}, "on_each_pair's_order": {"agree": 5, "disagree": 0, "too_close_to_tell": 1}, "mean_difference": 0.152, "mean_absolute_difference_as_percent_of_the_mean_size": 20.1, "mean_absolute_difference_in_changes_between_members_as_percent_of_their_mean_size": 1.6}, "rev-vdW-DF2 against r²SCAN+rVV10": {"on_each_member's_sign": {"agree": 4, "disagree": 0}, "on_each_pair's_order": {"agree": 5, "disagree": 0, "too_close_to_tell": 1}, "mean_difference": 0.0125, "mean_absolute_difference_as_percent_of_the_mean_size": 3.0, "mean_absolute_difference_in_changes_between_members_as_percent_of_their_mean_size": 9.1}, "PBE0-D3(BJ) against r²SCAN+rVV10": {"on_each_member's_sign": {"agree": 4, "disagree": 0}, "on_each_pair's_order": {"agree": 5, "disagree": 0, "too_close_to_tell": 1}, "mean_difference": 0.185, "mean_absolute_difference_as_percent_of_the_mean_size": 24.3, "mean_absolute_difference_in_changes_between_members_as_percent_of_their_mean_size": 10.8}}}, {"quantity": "the barrier at the bond with the lowest top, in eV", "methods_and_checks": ["Plane-wave PAW DFT in VASP 6.6.1, at Γ, in periodic amorphous cells with no surface, which a learned potential quenched or annealed and DFT relaxed. The learned potential PET-MAD searched the bonds, and r²SCAN+rVV10 repeated a few. The other methods are single points at its structures. A molecule H–Y splits across a bond M–X, to give M–Y and X–H. It reacts, with no second one to help it, and energies have no zero-point term. A top is a path's highest saddle, and its barrier counts from the lowest minimum found before it, inside the film. A lowest value is among the few bonds that DFT repeated, and a typical one is a mean over about three near the potential's median. Energies over the free gas include the strain of making room in a cell of fixed volume, which a surface would spare, and which can outweigh the bonds' own energies in a dense film or for a large molecule. At a metal, Y usually ends among several cations, of which M is only one and needn't be the nearest, so a film's different bonds can give much the same products. In a silicate X may have no second Si, so that the reaction there cuts no bridge between two Si. These reactions missed our thin check against measurements: the lowest energies of reaction were about 1.1 eV (530%) too low, the measured ones lay between our lowest and typical ones, and one of three orders was wrong. In small molecules all four functionals put such tops about 0.2 eV (15%) under CCSD(T)'s, so their agreement doesn't bound the error. A typical value is also unsure by about 0.2 eV (11 to 27%), from the choice of bonds. In films with a metal, a harder search moved values by up to 0.4 eV (about half their size), and a large molecule's typical ones by far more."], "members": [{"member": "Si–C", "r²SCAN+rVV10": 0.94, "r²SCAN": 0.93, "rev-vdW-DF2": 0.89, "PBE0-D3(BJ)": 1.01}, {"member": "Si–CH₃", "r²SCAN+rVV10": 1.6, "r²SCAN": 1.59, "rev-vdW-DF2": 1.5, "PBE0-D3(BJ)": 1.64}, {"member": "Si–H", "r²SCAN+rVV10": 1.18, "r²SCAN": 1.19, "rev-vdW-DF2": 1.12, "PBE0-D3(BJ)": 1.28}, {"member": "Si–Si", "r²SCAN+rVV10": 1.08, "r²SCAN": 1.09, "rev-vdW-DF2": 1.06, "PBE0-D3(BJ)": 1.22}], "agreement": {"margin": 0.1, "all methods": {"on_each_member's_sign": {"agree": 4, "disagree": 0}, "on_each_pair's_order": {"agree": 5, "disagree": 0, "too_close_to_tell": 1}}, "r²SCAN against r²SCAN+rVV10": {"on_each_member's_sign": {"agree": 4, "disagree": 0}, "on_each_pair's_order": {"agree": 5, "disagree": 0, "too_close_to_tell": 1}, "mean_difference": 0.0, "mean_absolute_difference_as_percent_of_the_mean_size": 0.8, "mean_absolute_difference_in_changes_between_members_as_percent_of_their_mean_size": 3.8}, "rev-vdW-DF2 against r²SCAN+rVV10": {"on_each_member's_sign": {"agree": 4, "disagree": 0}, "on_each_pair's_order": {"agree": 5, "disagree": 0, "too_close_to_tell": 1}, "mean_difference": -0.0575, "mean_absolute_difference_as_percent_of_the_mean_size": 4.8, "mean_absolute_difference_in_changes_between_members_as_percent_of_their_mean_size": 12.0}, "PBE0-D3(BJ) against r²SCAN+rVV10": {"on_each_member's_sign": {"agree": 4, "disagree": 0}, "on_each_pair's_order": {"agree": 5, "disagree": 0, "too_close_to_tell": 1}, "mean_difference": 0.0875, "mean_absolute_difference_as_percent_of_the_mean_size": 7.3, "mean_absolute_difference_in_changes_between_members_as_percent_of_their_mean_size": 15.9}}}, {"quantity": "the lowest energy of reaction, in eV", "methods_and_checks": ["Plane-wave PAW DFT in VASP 6.6.1, at Γ, in periodic amorphous cells with no surface, which a learned potential quenched or annealed and DFT relaxed. The learned potential PET-MAD searched the bonds, and r²SCAN+rVV10 repeated a few. The other methods are single points at its structures. A molecule H–Y splits across a bond M–X, to give M–Y and X–H. It reacts, with no second one to help it, and energies have no zero-point term. A top is a path's highest saddle, and its barrier counts from the lowest minimum found before it, inside the film. A lowest value is among the few bonds that DFT repeated, and a typical one is a mean over about three near the potential's median. Energies over the free gas include the strain of making room in a cell of fixed volume, which a surface would spare, and which can outweigh the bonds' own energies in a dense film or for a large molecule. At a metal, Y usually ends among several cations, of which M is only one and needn't be the nearest, so a film's different bonds can give much the same products. In a silicate X may have no second Si, so that the reaction there cuts no bridge between two Si. These reactions missed our thin check against measurements: the lowest energies of reaction were about 1.1 eV (530%) too low, the measured ones lay between our lowest and typical ones, and one of three orders was wrong. In small molecules all four functionals put such tops about 0.2 eV (15%) under CCSD(T)'s, so their agreement doesn't bound the error. A typical value is also unsure by about 0.2 eV (11 to 27%), from the choice of bonds. In films with a metal, a harder search moved values by up to 0.4 eV (about half their size), and a large molecule's typical ones by far more."], "members": [{"member": "Si–C", "r²SCAN+rVV10": -2.15, "r²SCAN": -2.03, "rev-vdW-DF2": -1.9, "PBE0-D3(BJ)": -1.96}, {"member": "Si–CH₃", "r²SCAN+rVV10": -1.87, "r²SCAN": -2.02, "rev-vdW-DF2": -1.72, "PBE0-D3(BJ)": -1.68}, {"member": "Si–H", "r²SCAN+rVV10": -1.56, "r²SCAN": -1.52, "rev-vdW-DF2": -1.44, "PBE0-D3(BJ)": -1.34}, {"member": "Si–Si", "r²SCAN+rVV10": -2.19, "r²SCAN": -2.04, "rev-vdW-DF2": -1.85, "PBE0-D3(BJ)": -1.92}], "agreement": {"margin": 0.1, "all methods": {"on_each_member's_sign": {"agree": 4, "disagree": 0}, "on_each_pair's_order": {"agree": 3, "disagree": 0, "too_close_to_tell": 3}}, "r²SCAN against r²SCAN+rVV10": {"on_each_member's_sign": {"agree": 4, "disagree": 0}, "on_each_pair's_order": {"agree": 3, "disagree": 0, "too_close_to_tell": 3}, "mean_difference": 0.04, "mean_absolute_difference_as_percent_of_the_mean_size": 5.9, "mean_absolute_difference_in_changes_between_members_as_percent_of_their_mean_size": 45.2}, "rev-vdW-DF2 against r²SCAN+rVV10": {"on_each_member's_sign": {"agree": 4, "disagree": 0}, "on_each_pair's_order": {"agree": 5, "disagree": 0, "too_close_to_tell": 1}, "mean_difference": 0.215, "mean_absolute_difference_as_percent_of_the_mean_size": 11.1, "mean_absolute_difference_in_changes_between_members_as_percent_of_their_mean_size": 35.0}, "PBE0-D3(BJ) against r²SCAN+rVV10": {"on_each_member's_sign": {"agree": 4, "disagree": 0}, "on_each_pair's_order": {"agree": 5, "disagree": 0, "too_close_to_tell": 1}, "mean_difference": 0.218, "mean_absolute_difference_as_percent_of_the_mean_size": 11.2, "mean_absolute_difference_in_changes_between_members_as_percent_of_their_mean_size": 12.4}}}, {"quantity": "a typical top over the free gas, in eV", "methods_and_checks": ["Plane-wave PAW DFT in VASP 6.6.1, at Γ, in periodic amorphous cells with no surface, which a learned potential quenched or annealed and DFT relaxed. The learned potential PET-MAD searched the bonds, and r²SCAN+rVV10 repeated a few. The other methods are single points at its structures. A molecule H–Y splits across a bond M–X, to give M–Y and X–H. It reacts, with no second one to help it, and energies have no zero-point term. A top is a path's highest saddle, and its barrier counts from the lowest minimum found before it, inside the film. A lowest value is among the few bonds that DFT repeated, and a typical one is a mean over about three near the potential's median. Energies over the free gas include the strain of making room in a cell of fixed volume, which a surface would spare, and which can outweigh the bonds' own energies in a dense film or for a large molecule. At a metal, Y usually ends among several cations, of which M is only one and needn't be the nearest, so a film's different bonds can give much the same products. In a silicate X may have no second Si, so that the reaction there cuts no bridge between two Si. These reactions missed our thin check against measurements: the lowest energies of reaction were about 1.1 eV (530%) too low, the measured ones lay between our lowest and typical ones, and one of three orders was wrong. In small molecules all four functionals put such tops about 0.2 eV (15%) under CCSD(T)'s, so their agreement doesn't bound the error. A typical value is also unsure by about 0.2 eV (11 to 27%), from the choice of bonds. In films with a metal, a harder search moved values by up to 0.4 eV (about half their size), and a large molecule's typical ones by far more."], "members": [{"member": "Si–C", "note": "It's over 3 bonds. A doubt at one of them: The path's stretches weren't all joined by saddles' own descents, so it may have a further hump. A doubt at one of them: The path's stretches weren't all joined by saddles' own descents, so it may have a further hump.", "r²SCAN+rVV10": 1.91, "r²SCAN": 2.07, "rev-vdW-DF2": 1.89, "PBE0-D3(BJ)": 2.08}, {"member": "Si–CH₃", "note": "It's over 3 bonds.", "r²SCAN+rVV10": 1.58, "r²SCAN": 1.75, "rev-vdW-DF2": 1.55, "PBE0-D3(BJ)": 1.78}, {"member": "Si–H", "note": "It's over 3 bonds.", "r²SCAN+rVV10": 1.31, "r²SCAN": 1.48, "rev-vdW-DF2": 1.31, "PBE0-D3(BJ)": 1.47}, {"member": "Si–Si", "note": "It's over 3 bonds. The potential found a path of this reaction's own at only 23 of 40 random bonds. M and X stay bonded at 1 of them.", "r²SCAN+rVV10": 1.61, "r²SCAN": 1.78, "rev-vdW-DF2": 1.62, "PBE0-D3(BJ)": 1.8}], "agreement": {"margin": 0.1, "all methods": {"on_each_member's_sign": {"agree": 4, "disagree": 0}, "on_each_pair's_order": {"agree": 5, "disagree": 0, "too_close_to_tell": 1}}, "r²SCAN against r²SCAN+rVV10": {"on_each_member's_sign": {"agree": 4, "disagree": 0}, "on_each_pair's_order": {"agree": 5, "disagree": 0, "too_close_to_tell": 1}, "mean_difference": 0.167, "mean_absolute_difference_as_percent_of_the_mean_size": 10.5, "mean_absolute_difference_in_changes_between_members_as_percent_of_their_mean_size": 1.6}, "rev-vdW-DF2 against r²SCAN+rVV10": {"on_each_member's_sign": {"agree": 4, "disagree": 0}, "on_each_pair's_order": {"agree": 5, "disagree": 0, "too_close_to_tell": 1}, "mean_difference": -0.01, "mean_absolute_difference_as_percent_of_the_mean_size": 0.9, "mean_absolute_difference_in_changes_between_members_as_percent_of_their_mean_size": 7.7}, "PBE0-D3(BJ) against r²SCAN+rVV10": {"on_each_member's_sign": {"agree": 4, "disagree": 0}, "on_each_pair's_order": {"agree": 5, "disagree": 0, "too_close_to_tell": 1}, "mean_difference": 0.18, "mean_absolute_difference_as_percent_of_the_mean_size": 11.2, "mean_absolute_difference_in_changes_between_members_as_percent_of_their_mean_size": 7.7}}}, {"quantity": "a typical barrier, in eV", "methods_and_checks": ["Plane-wave PAW DFT in VASP 6.6.1, at Γ, in periodic amorphous cells with no surface, which a learned potential quenched or annealed and DFT relaxed. The learned potential PET-MAD searched the bonds, and r²SCAN+rVV10 repeated a few. The other methods are single points at its structures. A molecule H–Y splits across a bond M–X, to give M–Y and X–H. It reacts, with no second one to help it, and energies have no zero-point term. A top is a path's highest saddle, and its barrier counts from the lowest minimum found before it, inside the film. A lowest value is among the few bonds that DFT repeated, and a typical one is a mean over about three near the potential's median. Energies over the free gas include the strain of making room in a cell of fixed volume, which a surface would spare, and which can outweigh the bonds' own energies in a dense film or for a large molecule. At a metal, Y usually ends among several cations, of which M is only one and needn't be the nearest, so a film's different bonds can give much the same products. In a silicate X may have no second Si, so that the reaction there cuts no bridge between two Si. These reactions missed our thin check against measurements: the lowest energies of reaction were about 1.1 eV (530%) too low, the measured ones lay between our lowest and typical ones, and one of three orders was wrong. In small molecules all four functionals put such tops about 0.2 eV (15%) under CCSD(T)'s, so their agreement doesn't bound the error. A typical value is also unsure by about 0.2 eV (11 to 27%), from the choice of bonds. In films with a metal, a harder search moved values by up to 0.4 eV (about half their size), and a large molecule's typical ones by far more."], "members": [{"member": "Si–C", "note": "It's over 3 bonds. A doubt at one of them: The path's stretches weren't all joined by saddles' own descents, so it may have a further hump. A doubt at one of them: The path's stretches weren't all joined by saddles' own descents, so it may have a further hump.", "r²SCAN+rVV10": 1.97, "r²SCAN": 1.98, "rev-vdW-DF2": 1.83, "PBE0-D3(BJ)": 2.05}, {"member": "Si–CH₃", "note": "It's over 3 bonds.", "r²SCAN+rVV10": 1.7, "r²SCAN": 1.71, "rev-vdW-DF2": 1.53, "PBE0-D3(BJ)": 1.79}, {"member": "Si–H", "note": "It's over 3 bonds.", "r²SCAN+rVV10": 1.7, "r²SCAN": 1.72, "rev-vdW-DF2": 1.62, "PBE0-D3(BJ)": 1.77}, {"member": "Si–Si", "note": "It's over 3 bonds. The potential found a path of this reaction's own at only 23 of 40 random bonds. M and X stay bonded at 1 of them.", "r²SCAN+rVV10": 2.07, "r²SCAN": 2.07, "rev-vdW-DF2": 1.99, "PBE0-D3(BJ)": 2.14}], "agreement": {"margin": 0.1, "all methods": {"on_each_member's_sign": {"agree": 4, "disagree": 0}, "on_each_pair's_order": {"agree": 4, "disagree": 0, "too_close_to_tell": 2}}, "r²SCAN against r²SCAN+rVV10": {"on_each_member's_sign": {"agree": 4, "disagree": 0}, "on_each_pair's_order": {"agree": 4, "disagree": 0, "too_close_to_tell": 2}, "mean_difference": 0.01, "mean_absolute_difference_as_percent_of_the_mean_size": 0.5, "mean_absolute_difference_in_changes_between_members_as_percent_of_their_mean_size": 4.3}, "rev-vdW-DF2 against r²SCAN+rVV10": {"on_each_member's_sign": {"agree": 4, "disagree": 0}, "on_each_pair's_order": {"agree": 4, "disagree": 0, "too_close_to_tell": 2}, "mean_difference": -0.117, "mean_absolute_difference_as_percent_of_the_mean_size": 6.3, "mean_absolute_difference_in_changes_between_members_as_percent_of_their_mean_size": 23.9}, "PBE0-D3(BJ) against r²SCAN+rVV10": {"on_each_member's_sign": {"agree": 4, "disagree": 0}, "on_each_pair's_order": {"agree": 4, "disagree": 0, "too_close_to_tell": 2}, "mean_difference": 0.0775, "mean_absolute_difference_as_percent_of_the_mean_size": 4.2, "mean_absolute_difference_in_changes_between_members_as_percent_of_their_mean_size": 5.1}}}, {"quantity": "a typical energy of reaction, in eV", "methods_and_checks": ["Plane-wave PAW DFT in VASP 6.6.1, at Γ, in periodic amorphous cells with no surface, which a learned potential quenched or annealed and DFT relaxed. The learned potential PET-MAD searched the bonds, and r²SCAN+rVV10 repeated a few. The other methods are single points at its structures. A molecule H–Y splits across a bond M–X, to give M–Y and X–H. It reacts, with no second one to help it, and energies have no zero-point term. A top is a path's highest saddle, and its barrier counts from the lowest minimum found before it, inside the film. A lowest value is among the few bonds that DFT repeated, and a typical one is a mean over about three near the potential's median. Energies over the free gas include the strain of making room in a cell of fixed volume, which a surface would spare, and which can outweigh the bonds' own energies in a dense film or for a large molecule. At a metal, Y usually ends among several cations, of which M is only one and needn't be the nearest, so a film's different bonds can give much the same products. In a silicate X may have no second Si, so that the reaction there cuts no bridge between two Si. These reactions missed our thin check against measurements: the lowest energies of reaction were about 1.1 eV (530%) too low, the measured ones lay between our lowest and typical ones, and one of three orders was wrong. In small molecules all four functionals put such tops about 0.2 eV (15%) under CCSD(T)'s, so their agreement doesn't bound the error. A typical value is also unsure by about 0.2 eV (11 to 27%), from the choice of bonds. In films with a metal, a harder search moved values by up to 0.4 eV (about half their size), and a large molecule's typical ones by far more."], "members": [{"member": "Si–C", "note": "It's over 3 bonds.", "r²SCAN+rVV10": -0.3, "r²SCAN": -0.15, "rev-vdW-DF2": -0.11, "PBE0-D3(BJ)": -0.12}, {"member": "Si–CH₃", "note": "It's over 3 bonds.", "r²SCAN+rVV10": -1.7, "r²SCAN": -1.86, "rev-vdW-DF2": -1.57, "PBE0-D3(BJ)": -1.48}, {"member": "Si–H", "note": "It's over 3 bonds.", "r²SCAN+rVV10": -1.36, "r²SCAN": -1.3, "rev-vdW-DF2": -1.23, "PBE0-D3(BJ)": -1.11}, {"member": "Si–Si", "note": "It's over 3 bonds. The potential found a path of this reaction's own at only 23 of 40 random bonds. M and X stay bonded at 1 of them.", "r²SCAN+rVV10": -0.15, "r²SCAN": -0.02, "rev-vdW-DF2": 0.08, "PBE0-D3(BJ)": -0.01}], "agreement": {"margin": 0.1, "all methods": {"on_each_member's_sign": {"agree": 3, "disagree": 0, "too_close_to_tell": 1}, "on_each_pair's_order": {"agree": 6, "disagree": 0}}, "r²SCAN against r²SCAN+rVV10": {"on_each_member's_sign": {"agree": 3, "disagree": 0, "too_close_to_tell": 1}, "on_each_pair's_order": {"agree": 6, "disagree": 0}, "mean_difference": 0.045, "mean_absolute_difference_as_percent_of_the_mean_size": 14.2, "mean_absolute_difference_in_changes_between_members_as_percent_of_their_mean_size": 17.5}, "rev-vdW-DF2 against r²SCAN+rVV10": {"on_each_member's_sign": {"agree": 3, "disagree": 0, "too_close_to_tell": 1}, "on_each_pair's_order": {"agree": 6, "disagree": 0}, "mean_difference": 0.17, "mean_absolute_difference_as_percent_of_the_mean_size": 19.4, "mean_absolute_difference_in_changes_between_members_as_percent_of_their_mean_size": 6.3}, "PBE0-D3(BJ) against r²SCAN+rVV10": {"on_each_member's_sign": {"agree": 3, "disagree": 0, "too_close_to_tell": 1}, "on_each_pair's_order": {"agree": 6, "disagree": 0}, "mean_difference": 0.197, "mean_absolute_difference_as_percent_of_the_mean_size": 22.5, "mean_absolute_difference_in_changes_between_members_as_percent_of_their_mean_size": 6.5}}}]}